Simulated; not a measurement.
{"title": "On fluorinated α-Al₂O₃(0001), with 10.2 F per nm², one Al atom takes 1 CF₃COO in exchange for the surface's halide", "sort": "ligand exchange", "process": "A model of a step in thermal atomic layer etching. Materials and reagents are varied systematically, so this pair needn't be a known or workable etch.", "surface": "fluorinated α-Al₂O₃(0001), with 10.2 F per nm². The reacting atom is one of the top Al atoms, chosen for its bonds to F. As prepared it has 2 O and 2 F as neighbours, of which 1 F is terminal. But the starting surface here is a rebuilt form that a search found, 0.97 eV below the prepared one in r²SCAN+rVV10, in which the Al atom has moved 5.5 Å and has 3 F and 3 O as neighbours.", "notation": "Each energy is that of its equation's right side less the left, so it's negative where energy is released. What isn't in square brackets is a gas.", "series": [{"series": "On fluorides and fluorinated surfaces, a metal atom takes 1 CF₃COO in exchange for the surface's halide", "what_changes": "the surface", "here": "fluorinated α-Al₂O₃(0001), with 10.2 F per nm²"}, {"series": "On fluorinated α-Al₂O₃(0001), with 10.2 F per nm², one Al atom takes 1 of an anionic ligand in exchange for the surface's halide", "what_changes": "the ligand", "here": "CF₃COO"}, {"series": "On fluorinated α-Al₂O₃(0001), with 10.2 F per nm², one Al atom takes one CF₃COO after another", "what_changes": "their number", "here": 1}], "method": {"slab": "The slab was cut from the bulk crystal, with 4 Al–O₃–Al layers, of which the lowest is held. Some of the top layer's O were each exchanged for two F, at places that were sought with the learned potential PET-MAD and ranked in r²SCAN+rVV10. Its back has the same ending, which is held too. For this record DFT relaxed all but the 42 held atoms of the slab's 154 (Al₅₆O₇₀F₂₈), in a periodic cell of 12.58 by 12.58 Å at 120° (1.37 nm²) that is 30 Å high.", "dft": "Plane-wave PAW DFT in our DFT code, with a cutoff of 570 eV (around which the plane waves fade out), the Γ point alone, Gaussian smearing of 0.02 eV and a dipole correction. Each gas is one molecule in a box, at the same cutoff. Structures were converged on r²SCAN+rVV10's own forces, to 0.03 eV/Å unless a doubt says otherwise, by our optimiser, in which a learned potential only chooses the next point. Each energy is then a single point with a search for lower electronic states, magnetic ones included. The values in HSE06-D3(BJ), rev-vdW-DF2, RPBE and ωB97M-V are such single points on r²SCAN+rVV10's structures, and not those methods' own minima or saddles. RPBE has no dispersion term, so can put a state that dispersion binds, as it does a large adsorbed molecule, far too high.", "search": "Each changed surface was searched with the potential PET-MAD-S 1.6, learned from r²SCAN without spin, with D3(BJ) added, in 432 to 672 relaxations from random starts, short hot dynamics, ligands placed anew and hops of anions. Only forms in which every ligand is whole and bonded to the reacting atom, and no other metal atom has moved by over 1.6 Å, were counted. Those counts include a deeper search, from new starts and with more moves of anions, for the starting surface, the surface with 1 CF₃COO on its Al atom and 1 F fewer and the surface without its Al atom and 3 F. The prepared surface stays the start unless DFT puts another form over 0.1 eV lower. A further search began from a form of the state before that DFT had relaxed. The vacancy was also searched without the limit on moves, which found nothing over 0.1 eV below the given form. More starts were then made from these states' forms and their relatives' (with other ligands, or more or fewer, on this slab or a like one), and most were first relaxed and ranked with a second learned potential. Such a start led DFT to the given form of [the starting surface] and [the surface without its Al atom and 3 F]. This record's counts and times leave out that ranking, and the starts that weren't kept. Molecules' shapes and spins were searched with the learned potential OrbMol-v2. DFT relaxed the lowest one or few of each, and its own lowest is given. A lower form may exist."}, "known_errors": ["This sort missed our check against the temperatures at which chlorosilanes and TiCl₄ begin to etch fluoride powders, which tests only an order. Over 17 cases, the energy of an atom's whole removal from one flat face in r²SCAN+rVV10 put 28 of 38 like pairs (74%) in the measured order, where the mark was 75% and chance gives 50%. Those cases rest on seven slabs, and no other ligand or sort of surface was tested.", "A search with twice the effort and another seed led DFT to a form of one of the changed surfaces over 0.1 eV lower in 11 of 46 repeated cases (by up to 1.33 eV). Those repeats were made without any deeper search. On halides, slabs with 1.5 to 2.1 times the atoms changed 12 cases' energies by 0.076 eV on average (2.1% of their mean size), and by at most 0.22. VASP, on the same structures and where it found the same total moments, changed 26 cases' energies by 0.035 eV on average (1.3% of their mean size), and by at most 0.18. A finer k-mesh changed 24 cases' energies by 0.007 eV on average (0.2% of their mean size), and by at most 0.08.", "With two or more ligands on the atom, one search alone can miss a far lower form. ", "Molecules and crystals passed our check of the changes between like cases, against measured or tabulated enthalpies, which include the vibrations that these energies lack. r²SCAN+rVV10's mean errors, with their shares of the enthalpies' mean size, were 0.17 eV (5%) for 19 sublimations of halides, 0.10 eV (9%) for 13 gaseous dimers and adducts, 0.31 eV (33%) for 9 gas reactions that each exchange two to four F for Cl (half of it from InF₃ alone) and 0.33 eV (35%) for 4 reactions that form gaseous acetylacetonates. In the first two groups its values mostly lie above the enthalpies. On r²SCAN+rVV10's structures the four shares were 4, 8, 50 and 52% in HSE06-D3(BJ); 11, 10, 39 and 46% in rev-vdW-DF2; 43, 42, 41 and 53% in RPBE; 4, 5, 35 and 24% in ωB97M-V.", "Energies are electronic ones, extrapolated to no smearing, with no zero-point, thermal or entropy terms and no spin–orbit coupling. They hold for this slab and coverage, and the slab's size wasn't varied for this case.", "These are differences between minima. No barrier was calculated, nor any decomposition of the ligands, and each gas is the one written molecule, though some would condense or form larger ones."], "values": [{"quantity": "energy to take up the last ligand from its acid", "definition": "[the starting surface] + CF₃COOH → [the surface with 1 CF₃COO on its Al atom and 1 F fewer] + HF", "eV": {"r²SCAN+rVV10": -0.79, "HSE06-D3(BJ)": -0.87, "rev-vdW-DF2": -0.7, "RPBE": -0.45, "ωB97M-V": -0.8}, "agreement": "The 4 methods with dispersion agree on the sign, and span 0.17 eV, or 22% of r²SCAN+rVV10's value. RPBE, without dispersion, has the same sign as r²SCAN+rVV10."}, {"quantity": "energy for the atom to leave with its ligands", "definition": "[the surface with 1 CF₃COO on its Al atom and 1 F fewer] → [the surface without its Al atom and 3 F] + AlF₂(CF₃COO)", "eV": {"r²SCAN+rVV10": 5.01, "HSE06-D3(BJ)": 4.92, "rev-vdW-DF2": 4.43, "RPBE": 3.23, "ωB97M-V": 4.89}, "agreement": "The 4 methods with dispersion agree on the sign, and span 0.58 eV, or 12% of r²SCAN+rVV10's value. RPBE, without dispersion, has the same sign as r²SCAN+rVV10."}, {"quantity": "energy for the atom to leave as its plain halide", "definition": "[the starting surface] → [the surface without its Al atom and 3 F] + AlF₃", "eV": {"r²SCAN+rVV10": 4.46, "HSE06-D3(BJ)": 4.29, "rev-vdW-DF2": 3.89, "RPBE": 2.86, "ωB97M-V": 4.3}, "agreement": "The 4 methods with dispersion agree on the sign, and span 0.57 eV, or 13% of r²SCAN+rVV10's value. RPBE, without dispersion, has the same sign as r²SCAN+rVV10."}, {"quantity": "energy of the whole removal from this site", "definition": "[the starting surface] + CF₃COOH → [the surface without its Al atom and 3 F] + AlF₂(CF₃COO) + HF", "eV": {"r²SCAN+rVV10": 4.22, "HSE06-D3(BJ)": 4.06, "rev-vdW-DF2": 3.73, "RPBE": 2.79, "ωB97M-V": 4.09}, "agreement": "The 4 methods with dispersion agree on the sign, and span 0.49 eV, or 12% of r²SCAN+rVV10's value. RPBE, without dispersion, has the same sign as r²SCAN+rVV10."}], "states": {"about": "All of these are r²SCAN+rVV10's, unless a key names another method. An atom's number is its place in the cell, and a bonded neighbour is any atom within about 1.3 times the sum of the covalent radii. A slab's gap and edges are those of the whole thin slab at its k-points, surface states and underside included, so they aren't the material's own. Where a molecule has no bound empty level, its LUMO is a state of its box. The dipole is the whole cell's, and is positive where its positive end is on top. Numbers differ from state to state. Positions are those of the reacting atom, its ligands and their bonded neighbours, or of the atoms around a vacancy, with the vacuum along +z.", "each": [{"state": "the starting surface", "formula": "Al₅₆O₇₀F₂₈", "other_starts_relaxed_by_dft_lie_higher_by_eV": [0.2, 0.27, 0.4, 0.97], "bonded_neighbours_Å": {"Al144": "F136 1.73, F149 1.85, F150 1.91, O127 1.89, O125 1.92, O121 1.93"}, "bonds_that_tie_it_to_the_surface_Å": {"Al144": [1.73, 1.85, 1.89, 1.91, 1.92, 1.93]}, "bader_charges_e": {"Al144": 2.62}, "gap_eV": {"r²SCAN+rVV10": 5.84, "HSE06-D3(BJ)": 6.89}, "band_edges_from_the_vacuum_eV": {"r²SCAN+rVV10": {"highest_filled": -8.89, "lowest_empty": -3.05}, "HSE06-D3(BJ)": {"highest_filled": -9.8, "lowest_empty": -2.9}}, "dipole_e_Å": 0.89, "positions_Å": "O121 10.51 3.51 14.92; O125 9.64 1.13 14.73; O127 12.09 1.51 14.76; F136 9.49 2.67 16.96; Al144 10.77 1.96 16.04; F149 10.54 0.27 16.77; F150 12.40 2.51 16.88"}, {"state": "the surface with 1 CF₃COO on its Al atom and 1 F fewer", "formula": "Al₅₆C₂O₇₂F₃₀", "other_starts_relaxed_by_dft_lie_higher_by_eV": [0.28, 0.52, 0.52, 1.52, 1.53, 1.75], "bonded_neighbours_Å": {"Al144": "F136 1.76, F151 1.91, O154 1.86, O127 1.87, O125 1.92, O121 1.93"}, "bonds_that_tie_it_to_the_surface_Å": {"Al144": [1.76, 1.87, 1.91, 1.92, 1.93]}, "ligands'_bonds_to_metal_atoms_Å": ["CF₃COO: O154–Al144 1.86, O160–Al145 1.77"], "rise_from_its_starting_place_Å": 0.05, "bader_charges_e": {"Al144": 2.62, "O154": -1.33, "O160": -1.36, "sum over the ligands": -0.85}, "gap_eV": {"r²SCAN+rVV10": 4.42, "HSE06-D3(BJ)": 5.77}, "band_edges_from_the_vacuum_eV": {"r²SCAN+rVV10": {"highest_filled": -8.68, "lowest_empty": -4.26}, "HSE06-D3(BJ)": {"highest_filled": -9.58, "lowest_empty": -3.81}}, "dipole_e_Å": 1.14, "positions_Å": "O121 10.52 3.47 14.93; O125 9.66 1.12 14.70; O127 12.17 1.41 15.03; F136 9.26 2.57 16.85; Al144 10.72 1.94 16.09; Al145 13.84 1.26 15.68; F151 10.39 0.20 16.80; O154 11.71 2.51 17.55; C155 12.86 2.32 17.98; C156 13.25 2.97 19.33; F157 12.17 3.30 20.02; F158 13.99 2.13 20.05; F159 13.95 4.07 19.05; O160 13.79 1.68 17.40"}, {"state": "CF₃COOH", "formula": "C₂HO₂F₃", "bonded_neighbours_Å": {"H1": "O2 0.97"}, "bader_charges_e": {"H1": 0.61, "O8": -1.18}}, {"state": "HF", "formula": "HF", "bonded_neighbours_Å": {"H1": "F2 0.92"}, "bader_charges_e": {"H1": 0.72, "F2": -0.72}}, {"state": "the surface without its Al atom and 3 F", "formula": "Al₅₅O₇₀F₂₅", "other_starts_relaxed_by_dft_lie_higher_by_eV": [0.55, 0.56, 0.66, 0.76, 0.76, 0.93], "bonded_neighbours_Å": {"O125": "Al143 1.69, Al119 1.81, Al106 1.92", "O127": "Al144 1.74, Al113 1.78, Al106 1.87", "O121": "Al141 1.74, Al117 1.78, Al106 1.86", "Al141": "F147 1.64, F134 1.88, O133 1.74, O121 1.74", "Al143": "O125 1.69, O120 1.70, O129 1.71", "F148": "Al144 1.64", "Al119": "O133 1.77, O125 1.81, O88 1.90, O101 1.94, O98 2.00, F136 1.81", "F136": "Al119 1.81, Al110 1.83"}, "gap_eV": {"r²SCAN+rVV10": 5.66, "HSE06-D3(BJ)": 6.65}, "dipole_e_Å": 0.97, "positions_Å": "Al119 8.04 1.61 13.92; O121 10.47 3.60 14.77; O125 9.54 1.13 14.81; O127 12.18 1.55 14.78; F136 6.96 0.37 14.67; Al141 8.96 3.99 15.53; Al143 9.84 -0.53 15.00; F148 13.44 2.67 17.14"}, {"state": "AlF₂(CF₃COO)", "formula": "AlC₂O₂F₅", "bonded_neighbours_Å": {"Al1": "F2 1.63, F3 1.63, O10 1.89, O4 1.89, C5 2.19"}, "bader_charges_e": {"Al1": 2.59, "F2": -0.87, "F3": -0.87, "O4": -1.29, "O10": -1.3}, "homo_lumo_gap_eV": {"r²SCAN+rVV10": 6.34, "HSE06-D3(BJ)": 7.75}, "positions_Å": "Al1 7.69 8.94 8.23; F2 6.38 8.87 7.25; F3 7.65 9.66 9.69; O4 9.30 9.24 7.29; C5 9.56 8.03 7.55; C6 10.87 7.37 7.08; F7 11.62 8.23 6.40; F8 10.59 6.33 6.31; F9 11.55 6.95 8.15; O10 8.72 7.36 8.20"}, {"state": "AlF₃", "formula": "AlF₃", "bonded_neighbours_Å": {"Al1": "F4 1.63, F3 1.63, F2 1.63"}, "bader_charges_e": {"Al1": 2.6, "F4": -0.87}}]}, "run_times": ["r²SCAN+rVV10 relaxation in our DFT code, with the learned potential PET-MAD choosing the steps, 29 runs (150 to 160 atoms): 70 to 1,650 s each on 16 vCPUs (AMD EPYC, AMD EPYC 9755, Intel Xeon, Intel Xeon 6975P-C).", "r²SCAN+rVV10 single point in our DFT code, with a search for lower electronic states, 27 runs (150 to 160 atoms): 54 to 271 s each on 16 vCPUs (AMD EPYC, AMD EPYC 9755, Intel Xeon, Intel Xeon 6975P-C).", "search for low forms with the learned potential PET-MAD and D3(BJ), 9 runs (150 to 160 atoms): 1,052 to 7,473 s each on 16 vCPUs (AMD EPYC).", "search for low forms with the learned potential PET-MAD and D3(BJ), 2 runs (154 atoms): 2,964 to 3,187 s each on 32 vCPUs (AMD EPYC, Intel Xeon).", "rev-vdW-DF2 single point in our DFT code, with a search for lower electronic states, 4 runs (150 to 160 atoms): 95 to 138 s each on 16 vCPUs (AMD EPYC 9755).", "RPBE single point in our DFT code, with a search for lower electronic states, 4 runs (150 to 160 atoms): 54 to 79 s each on 16 vCPUs (AMD EPYC 9755, Intel Xeon).", "HSE06-D3(BJ) single point in our DFT code, with a search for lower electronic states, 3 runs (150 to 154 atoms): 13 to 21 s each on one H100.", "ωB97M-V single point in our DFT code, with a search for lower electronic states, 3 runs (150 to 154 atoms): 32 to 36 s each on one H100.", "HSE06-D3(BJ) single point in our DFT code, with a search for lower electronic states (160 atoms): 419 s on 16 vCPUs (Intel Xeon).", "ωB97M-V single point in our DFT code, with a search for lower electronic states (160 atoms): 1,083 s on 16 vCPUs (Intel Xeon).", "search for a molecule's low forms with the learned potential OrbMol-v2, 4 runs (2 to 10 atoms): 16 to 25 s each on 8 vCPUs (AMD EPYC).", "r²SCAN+rVV10 relaxation of a molecule in our DFT code, with the learned potential OrbMol-v2 choosing the steps, 4 runs (2 to 10 atoms): 12 to 46 s each on 16 vCPUs (AMD EPYC, Intel Xeon).", "r²SCAN+rVV10 single point of a molecule in our DFT code, with a search for lower electronic states, 4 runs (2 to 10 atoms): 29 to 45 s each on 8 vCPUs (AMD EPYC).", "rev-vdW-DF2 single point of a molecule in our DFT code, with a search for lower electronic states, 4 runs (2 to 10 atoms): 18 to 60 s each on 8 vCPUs (AMD EPYC, Intel Xeon).", "RPBE single point of a molecule in our DFT code, with a search for lower electronic states, 4 runs (2 to 10 atoms): 9 to 91 s each on 8 vCPUs (AMD EPYC, Intel Xeon).", "HSE06-D3(BJ) single point of a molecule in our DFT code, with a search for lower electronic states (8 atoms): 15 s on one H200.", "ωB97M-V single point of a molecule in our DFT code, with a search for lower electronic states (8 atoms): 19 s on one H200.", "HSE06-D3(BJ) single point of a molecule in our DFT code, with a search for lower electronic states, 2 runs (2 to 4 atoms): 19 to 20 s each on 8 vCPUs (AMD EPYC).", "ωB97M-V single point of a molecule in our DFT code, with a search for lower electronic states, 2 runs (2 to 4 atoms): 63 to 66 s each on 8 vCPUs (AMD EPYC).", "HSE06-D3(BJ) single point of a molecule in our DFT code, with a search for lower electronic states (10 atoms): 50 s on 16 vCPUs (Intel Xeon 6975P-C).", "ωB97M-V single point of a molecule in our DFT code, with a search for lower electronic states (10 atoms): 99 s on 16 vCPUs (Intel Xeon)."]}